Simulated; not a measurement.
{"what": "the Si 2p XPS line, atom by atom", "series": ["the Si 2p line in this stack, by the atom's bonds and depth, with typical atoms of the commonest and the most unlike bondings"], "stack": "amorphous SiO₂ on β-Ga₂O₃(001)", "model": "The clean cell has 289 atoms and is 12.2 × 12.3 Å in the plane. It repeats 11 Å of β-Ga₂O₃ and 13 Å of amorphous SiO₂, with no vacuum. The periodic stack has 11 Å of β-Ga₂O₃(001), at its own lattice, and 13 Å of amorphous SiO₂, with two abrupt interfaces and no hydrogen. The glass was melted and quenched between the crystal's faces, with springs to keep the crystal whole, on the learned potential NEP89, and then annealed on the learned potential PET-MAD, while a restraint kept the layers from polarising along the normal. This one was chosen from 8 that r²SCAN relaxed, by their energies, gaps, built-in fields and odd coordinations. r²SCAN aged it by keeping whichever of 420 local disturbances lowered it, and relaxed its atoms and its period. In r²SCAN its highest filled orbital is a tail state, mostly on one O atom. That lies in the gap, 0.8 eV over the fourth highest, and can take a hole from a defect. It is one model of many possible local structures.", "method": "XPS binding energies by ΔSCF in VASP 6.6.1, with plane waves to 420 eV and PAW potentials, in the screened hybrid HSE06, the meta-GGA r²SCAN and the GGA PBEsol, each self-consistent. A binding energy is the total energy with one core electron taken from one atom, less the ground state's, with the atoms held. The valence electrons relax about the hole. The hole is spherical and has no spin, and the other core electrons are frozen, so there are no multiplets, spin–orbit splittings, satellites or widths. The structures were relaxed beforehand in our DFT code's HSE06. The runs have the one k-point (¼, ¼, ¼). The electron leaves the cell, and the hole's periodic images are removed by this study's own solution of Komsa and Pasquarello's model, with the layers' calculated optical permittivities. That leaves a lone hole at its nearest interface, with the thick layer on each side going on for ever, and with any layer of under 8.5 Å between them as it is. No layer has free carriers. The PAW files are Ga_d, O and Si_GW. VASP's warning from BRMIX comes once, as a charged cell's run starts from neutral atoms' densities, and is harmless there. Where mixing didn't settle, a run went on by direct minimisation, and any error from FEXCP is that first try's.", "known_errors": "Against measurements, this study's HSE06 values (r²SCAN's at metals) were off on average by 0.32 eV (28.4%) in 55 shifts of atoms at interfaces or defects (with the right sign in 50 of the 51 of 0.3 eV or more), 0.33 eV (12.1%) in 16 shifts between layers (with the right sign in 16 of the 16 of 0.3 eV or more) and 0.42 eV (42% of a typical shift of 1 eV) in 38 lines counted from another element's or from a metal's Fermi level. Our marks are 25% with nine right signs in ten for each of the first two groups, and 0.5 eV for the third. By those, the first misses. Without GeO₂'s values, whose miss led us to change Ge's PAW file, the first group was 0.29 eV (26.6%) off, and the first misses. 49 more measured values have no calculated one. A measured peak's assignment to a bonding is itself often inferred, and some were measured on another shell, as Ga's and Ge's 3d. Of the shifts in the first two groups, Si's 36 were 0.20 eV (10.8%) off. As a test of the frozen core, HSE06's shifts between gas molecules were set against all-electron ΔSCF in PySCF: Si 2p was, on average over 5 shifts, 0.26 eV (12%) too large. In r²SCAN, a cell of twice the area moved six shifts in three clean stacks by up to 0.04 eV (4% of a shift of 1 eV), and a 4 × 4 mesh of k-points by up to 0.01. A shift between two layers includes this model's interface dipole. Its error can only be judged from the band offsets, which have the functional's own error too. In our DFT code's HSE06 its barrier for holes from β-Ga₂O₃ into amorphous SiO₂, as a mean over its interfaces, is 0.94 eV (94%) under the median of 3 laboratories' measurements, which span 0.8 eV.", "conventions": "A shift is positive where the binding energy is higher, and counts from a layer's mean line in the clean stack: Si 2p from that of the amorphous SiO₂. A mean line is that of the layer's regular inner atoms, with their mean initial state and the mean screening of up to three of them. A shift's initial-state part is that of the core's Kohn–Sham level in the ground state, and its final-state part is the rest, which comes from how the hole is screened. Each binding energy is calculated as a difference from the same line in a gas, and put on an absolute scale by the measured Si 2p at 107.3 eV in SiH₄ (as given in Ozaki, arXiv:1607.05544, 2016). A shift uses no measured value. The valence edge of β-Ga₂O₃ is its bulk's, at the layer's middle in the clean stack, in each functional's own bands, and a crystal's includes spin–orbit coupling. Its distance from this cell's last filled level is our DFT code's, with r²SCAN's for PBEsol. A measurement from the Fermi level is higher by that level's height over the edge. An IAO charge is an atom's charge in our DFT code's intrinsic atomic orbitals, in HSE06, without the hole. Atoms keep their numbers in the clean stack. A depth counts from the plane that divides two layers, which an interface's own atoms can lie on either side of. Interface 1 is β-Ga₂O₃(001) under amorphous SiO₂. Interface 2 is β-Ga₂O₃(001) over amorphous SiO₂.", "mean_lines": [{"line": "Si 2p", "layer": "amorphous SiO₂", "inner_atoms": 23, "of_which_a_hole_counts_in_the_mean": 3, "shift_eV": "the zero", "Si 2p binding energy from the valence edge of β-Ga₂O₃, eV": {"HSE06": 99.67, "r²SCAN": 100.5, "PBEsol": 100.57}, "standard_deviation_of_their_initial_state_shifts_in_PBEsol_eV": 0.17, "slope_of_the_layer's_initial_state_shifts_along_z_in_PBEsol_eV_per_nm": -0.1, "part of the line that is screening by the other layers, in the continuum model, eV": -0.08}], "atoms_with_a_hole": [{"atom": "Si165", "place": "5.8 Å into the amorphous SiO₂ from interface 1", "bonds_angstrom": {"O265": 1.624, "O280": 1.624, "O287": 1.625, "O139": 1.634}, "iao_charge": 1.83, "Si 2p shift, eV": {"HSE06": 0.02, "r²SCAN": 0.02, "PBEsol": 0.01}, "parts_of_PBEsol's_shift_eV": {"initial_state": 0.02, "final_state": -0.01}}, {"atom": "Si186", "place": "6.4 Å into the amorphous SiO₂ from interface 2", "bonds_angstrom": {"O207": 1.606, "O235": 1.609, "O276": 1.61, "O267": 1.618}, "iao_charge": 1.85, "Si 2p shift, eV": {"HSE06": -0.12, "r²SCAN": -0.12, "PBEsol": -0.1}, "parts_of_PBEsol's_shift_eV": {"initial_state": -0.13, "final_state": 0.03}}, {"atom": "Si168", "place": "5.0 Å into the amorphous SiO₂ from interface 2", "bonds_angstrom": {"O247": 1.591, "O278": 1.624, "O139": 1.645, "O225": 1.648}, "iao_charge": 1.84, "Si 2p shift, eV": {"HSE06": 0.13, "r²SCAN": 0.13, "PBEsol": 0.12}, "parts_of_PBEsol's_shift_eV": {"initial_state": 0.14, "final_state": -0.02}}, {"atom": "Si203", "place": "0.4 Å into the amorphous SiO₂ from interface 2", "bonds_angstrom": {"O140": 1.597, "O259": 1.6, "O158": 1.664, "O230": 1.679}, "iao_charge": 1.79, "Si 2p shift, eV": {"HSE06": -0.43, "r²SCAN": -0.44, "PBEsol": -0.45}, "parts_of_PBEsol's_shift_eV": {"initial_state": -0.05, "final_state": -0.4}}], "agreement_of_the_functionals_on_those_shifts": {"margin": 0.1, "all methods": {"on_each_atom's_sign": {"agree": 2, "disagree": 0, "too_close_to_tell": 2}, "on_each_pair's_order": {"agree": 6, "disagree": 0}}, "r²SCAN against HSE06": {"on_each_atom's_sign": {"agree": 3, "disagree": 0, "too_close_to_tell": 1}, "on_each_pair's_order": {"agree": 6, "disagree": 0}, "mean_difference": -0.0025, "mean_absolute_difference_as_percent_of_the_mean_size": 1.4, "mean_absolute_difference_in_changes_between_atoms_as_percent_of_their_mean_size": 1.6}, "PBEsol against HSE06": {"on_each_atom's_sign": {"agree": 2, "disagree": 0, "too_close_to_tell": 2}, "on_each_pair's_order": {"agree": 6, "disagree": 0}, "mean_difference": -0.005, "mean_absolute_difference_as_percent_of_the_mean_size": 8.6, "mean_absolute_difference_in_changes_between_atoms_as_percent_of_their_mean_size": 6.6}}, "PBEsol's initial-state shifts of all the Si atoms, with no hole": [{"layer": "amorphous SiO₂", "bonded_to": "four O", "atoms": 43, "mean_eV": 0.02, "range_eV": [-0.53, 0.8]}], "median minutes for one hole on 32 CPUs, with each functional starting from the last one's orbitals": {"PBEsol": 7.3, "r²SCAN": 8.0, "HSE06": 60.2}, "run_times": ["single points of the ground state in VASP, in PBEsol, then r²SCAN, then HSE06 (289 atoms): 6,765 s on 32 vCPUs (AMD EPYC).", "single points with a core hole in VASP, in PBEsol, then r²SCAN, then HSE06, 4 runs (289 atoms): 4,058 to 6,448 s each on 32 vCPUs (AMD EPYC)."]}